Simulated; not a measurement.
{"molecule": "CrCl2", "what": "How chromium dichloride ionises, takes up an electron and breaks into ions, in the gas", "formula": "Cl2Cr", "about": "Each species is calculated as one molecule in vacuum, in its lowest form found. Molecules are chosen to fill series, and some have never been made.", "series": ["The ions of MCl2, in the gas", "The ions of CrX2, in the gas", "The ions of CrOₙCl2, in the gas", "The ions of CrClₙ, in the gas", "Ions by the loss of Cl from MCl2, in the gas", "Ions by the loss of X from CrX2, in the gas", "Ions by the loss of Cl from CrOₙCl2, in the gas", "Ions by the loss of Cl from CrClₙ, in the gas"], "method": {"program": "PySCF 2.15.1, with density fitting. Our own code converges most of its orbitals, by direct minimisation, moves the atoms, and does some of its sums in a faster order.", "structures": "Relaxed in ωB97X-D3(BJ) and def2-TZVP (def2-SVP on C and H past 12 atoms), with core potentials beyond Kr, and with diffuse s and p functions for an anion. Differences of its forces gave the harmonic vibrations. Hirshfeld's charges and spins rest on spherical, spin-restricted Hartree–Fock atoms in their ground configurations, with fractional fillings.", "search": "A neutral's shapes, conformers and spins were searched with the learned potential OrbMol-v2, and then with DFT. Each ion was relaxed in its likely spins, first in def2-SVP, from the neutral's structure, from forms that the potential proposed and, with up to 8 atoms, from stretched and bent ones. It's the lowest form that any start reached, even if its bonds changed. Other isomers weren't searched for, and may lie lower.", "energies": "Differences of single points on those structures, with all electrons and scalar relativity (X2C), in x2c-TZVPPall with diffuse s, p and d functions (on H, x2c-TZVPall with a diffuse s). Each electronic state is the lowest found in ωB97X-D3(BJ), and the other methods start from it. Open shells are unrestricted, and so is a singlet where that was found to lower it. The main method is ωB97M-V, whose VV10 term is added after convergence, and B2GP-PLYP is a double hybrid. Each species has the spin that is lowest in ωB97M-V, unless all three other functionals put another lower. PBE0, and r²SCAN more so, tend to spread a hole or an extra electron too widely, which makes such ions too stable. An anion counts only if it holds its electron, in ωB97M-V and at its own structure, since the energy of one that doesn't depends on the basis.", "CCSD(T)": "On BHandHLYP's determinant of the same state, in x2c-QZVPPall with diffuse s to f functions (on H, x2c-TZVPPall with diffuse s and p). The empty orbitals are cut to the natural ones with fillings over about 10⁻⁴, and MP2 adds the rest. The valence is correlated, with the outer core of groups 1 to 12 and the filled d shell of groups 13 and 14. It isn't extrapolated to a complete basis.", "shared_terms": "Every method's value includes the same spin–orbit shift, from two-component X2C with Boettger's screening, in a split-valence basis, with 30% exact and 70% non-collinear Slater exchange, whose spin part is scaled where a transition metal's spin would otherwise change. In tests that scaling itself lowered a state by up to 0.14 eV (2% of an ionisation energy), and which states had it isn't recorded. The shift can also miss much of a degenerate level's lowering, which matters most in small radicals of heavy metals. Adiabatic values and thresholds are for 0 K, with the same unscaled zero-point energies. Vertical ones have none. An affinity is positive where the anion lies below the neutral.", "neutrals_whose_search_was_refined_in_PBE0-D3(BJ)_in_dft": ["CrCl2", "CrCl"]}, "checks_against_measurements": ["On 24 measured vertical ionisation energies of transition metals' compounds (d⁰ and d¹⁰ halides and oxides, metallocenes and two carbonyls), ωB97M-V is off by a mean of 0.22 eV (2.3%), which passes the limit of 5% that was set beforehand, as do its trends. It had no case like this one, so this counts as unchecked.", "On 23 measured adiabatic ionisation energies of transition metals' compounds (small oxides, carbonyls, Cp compounds and three monofluorides), ωB97M-V is off by a mean of 0.22 eV (2.9%), which passes the limit of 5% that was set beforehand, as do its trends. It had no case like this one, so this counts as unchecked.", "On 36 measured adiabatic electron affinities of transition metals' compounds (mostly oxides and carbonyls, with only two halides), ωB97M-V is off by a mean of 0.20 eV (9.8%), which passes the limit of 12% that was set beforehand, as do its trends. It had no case like this one, so this counts as unchecked.", "On 14 measured vertical detachment energies (two thirds of them of metal halides' closed-shell anions), ωB97M-V is off by a mean of 0.13 eV (2.7%), but that is too few to judge. It gave no value for 1 more. Its mean signed error is -2.0%, and its largest is 0.22 eV. Its differences between related molecules are 17% off, and 5 of the 5 that are clearly not zero have the right sign. The other methods' mean errors are PBE0-D3(BJ) 11.1% on 14, r²SCAN-D4 15.0% on 14, B2GP-PLYP-D3(BJ) 5.4% on 14, CCSD(T) 1.2% on 14.", "On 16 measured thresholds of dissociative ionisation (of halomethanes, three hydrides and three carbonyls), ωB97M-V is off by a mean of 0.25 eV (2.1%), which passes the limit of 3% that was set beforehand, as do its trends. It had no case like this one, so this counts as unchecked.", "Vertical affinities and the other thresholds have no check of their own."], "check_of_the_search": "120 of these molecules, of up to 25 atoms, were drawn at random and calculated again from other starts, with twice the search. Of 63 main-group ones, 59 kept their ionisation energies and adiabatic affinity within 0.05 eV (about 0.5% of an ionisation energy), and in 1 a value changed by over 0.2 eV or only one search found the ion. Of 57 with a transition metal, 54 kept their ionisation energies and adiabatic affinity within 0.05 eV (about 0.5% of an ionisation energy), and in none a value changed by over 0.2 eV or only one search found the ion.", "check_in_a_second_code": "Psi4 1.11 repeated ωB97M-V's single points for 56 small molecules drawn at random, from its own first guess and with no search for the electronic state. Of 99 adiabatic ionisation energies and affinities, 88 agree within 0.02 eV (about 0.2% of an ionisation energy, or 1% of an affinity), and 9 differ by over 0.1 eV. In 8 of those Psi4's total energies are the higher, as they would be if it stopped in a higher state. The median difference is 0.3 meV. ", "doubts": ["Some of these results are doubtful; see the notes after them."], "ionisation": {"vertical_ionisation_energy": {"eV": {"ωB97M-V": 10.11, "PBE0-D3(BJ)": 9.97, "r²SCAN-D4": 9.49, "B2GP-PLYP-D3(BJ)": 10.2, "CCSD(T)": 10.17}, "agreement": "They agree on its sign, and span 0.71 eV (7% of ωB97M-V's).", "of_which_eV": {"spin–orbit": 0.0}}, "adiabatic_ionisation_energy": {"eV": {"ωB97M-V": 9.81, "PBE0-D3(BJ)": 9.66, "r²SCAN-D4": 9.33, "B2GP-PLYP-D3(BJ)": 9.65, "CCSD(T)": 9.65}, "agreement": "They agree on its sign, and span 0.48 eV (5% of ωB97M-V's).", "of_which_eV": {"zero-point": 0.01, "spin–orbit": 0.0}}, "the_ion's_relaxation_from_the_neutral's_structure_in_ωB97M-V_eV": -0.31, "the_orbital_that_is_emptied_in_ωB97M-V": {"percent_on": {"Cr 3d": 62, "Cr 4s": 17, "Cl 3p": 16}, "rms_radius_Å": 1.3, "without_that_electron_it_is_a": "quartet"}}, "attachment": {"vertical_electron_affinity": {"eV": {"ωB97M-V": 2.13, "PBE0-D3(BJ)": 2.19, "r²SCAN-D4": 2.21, "B2GP-PLYP-D3(BJ)": 2.18, "CCSD(T)": 2.14}, "agreement": "They agree on its sign, and span 0.08 eV (4% of ωB97M-V's).", "of_which_eV": {"spin–orbit": 0.0}}, "adiabatic_electron_affinity": {"eV": {"ωB97M-V": 2.53, "PBE0-D3(BJ)": 2.58, "r²SCAN-D4": 2.55, "B2GP-PLYP-D3(BJ)": 2.6, "CCSD(T)": 2.5}, "agreement": "They agree on its sign, and span 0.10 eV (4% of ωB97M-V's).", "of_which_eV": {"zero-point": 0.01, "spin–orbit": 0.0}}, "anion's_vertical_detachment_energy": {"eV": {"ωB97M-V": 2.65, "PBE0-D3(BJ)": 2.84, "r²SCAN-D4": 2.84, "B2GP-PLYP-D3(BJ)": 2.73, "CCSD(T)": 2.7}, "agreement": "They agree on its sign, and span 0.19 eV (7% of ωB97M-V's).", "of_which_eV": {"spin–orbit": -0.03}}, "the_ion's_relaxation_from_the_neutral's_structure_in_ωB97M-V_eV": -0.4, "the_extra_electron's_orbital_in_the_relaxed_anion_in_ωB97M-V": {"percent_on": {"Cr 3d": 60, "Cr 4s": 37}, "rms_radius_Å": 1.5, "without_that_electron_it_is_a": "quintet"}}, "breaking": {"a_threshold_is": "The least energy that an electron has to bring, for two parts at rest in their lowest forms. An ion can appear later than that, since no barrier or rate of breaking is calculated, and attachment happens only at the molecule's resonances, which aren't calculated either. A negative threshold means that the step gives out energy. To break a bond into neutrals or an ion pair, an electron usually has to excite the molecule first, which can take several eV more than the energy given. Only the breaks that are listed were calculated, and another, such as one within a ligand or the loss of H2 or HX, may need less.", "breaks": [{"parts": [{"species": "CrCl", "name": "chromium monochloride", "spins": {"CrCl": "sextet", "CrCl⁺": "quintet", "CrCl⁻": "septet"}, "in_ωB97M-V_eV": {"adiabatic ionisation energy": 8.2, "adiabatic electron affinity": 1.04}}, {"species": "Cl", "name": "chlorine atom", "spins": {"Cl": "doublet", "Cl⁺": "triplet", "Cl⁻": "singlet"}, "in_ωB97M-V_eV": {"adiabatic ionisation energy": 12.99, "adiabatic electron affinity": 3.59}}], "thresholds": [{"bond dissociation energy at 0 K": "CrCl2 → CrCl + Cl", "eV": {"ωB97M-V": 3.81, "PBE0-D3(BJ)": 3.75, "r²SCAN-D4": 3.83, "B2GP-PLYP-D3(BJ)": 3.75, "CCSD(T)": 3.93}, "agreement": "They agree on its sign, and span 0.18 eV (5% of ωB97M-V's).", "of_which_eV": {"zero-point": -0.03, "spin–orbit": -0.04}}, {"dissociative ionisation": "e⁻ + CrCl2 → CrCl⁺ + Cl + 2 e⁻", "eV": {"ωB97M-V": 12.01, "PBE0-D3(BJ)": 12.08, "r²SCAN-D4": 12.29, "B2GP-PLYP-D3(BJ)": 12.0, "CCSD(T)": 12.12}, "agreement": "They agree on its sign, and span 0.29 eV (2% of ωB97M-V's).", "of_which_eV": {"zero-point": -0.03, "spin–orbit": -0.07}, "dissociation_energy_of_CrCl2⁺_into_these_in_ωB97M-V_eV": 2.19}, {"dissociative ionisation": "e⁻ + CrCl2 → CrCl + Cl⁺ + 2 e⁻", "eV": {"ωB97M-V": 16.79, "PBE0-D3(BJ)": 16.72, "r²SCAN-D4": 16.85, "B2GP-PLYP-D3(BJ)": 16.64, "CCSD(T)": 16.83}, "agreement": "They agree on its sign, and span 0.21 eV (1% of ωB97M-V's).", "of_which_eV": {"zero-point": -0.03, "spin–orbit": -0.01}, "dissociation_energy_of_CrCl2⁺_into_these_in_ωB97M-V_eV": 6.98}, {"dissociative attachment": "e⁻ + CrCl2 → CrCl⁻ + Cl", "eV": {"ωB97M-V": 2.77, "PBE0-D3(BJ)": 2.62, "r²SCAN-D4": 2.65, "B2GP-PLYP-D3(BJ)": 2.69, "CCSD(T)": 2.81}, "agreement": "They agree on its sign, and span 0.19 eV (7% of ωB97M-V's).", "of_which_eV": {"zero-point": -0.04, "spin–orbit": -0.04}, "dissociation_energy_of_CrCl2⁻_into_these_in_ωB97M-V_eV": 5.3}, {"dissociative attachment": "e⁻ + CrCl2 → CrCl + Cl⁻", "eV": {"ωB97M-V": 0.22, "PBE0-D3(BJ)": 0.23, "r²SCAN-D4": 0.26, "B2GP-PLYP-D3(BJ)": 0.24, "CCSD(T)": 0.4}, "agreement": "They agree on its sign, and span 0.18 eV (82% of ωB97M-V's).", "of_which_eV": {"zero-point": -0.03, "spin–orbit": 0.0}, "dissociation_energy_of_CrCl2⁻_into_these_in_ωB97M-V_eV": 2.76}, {"ion pair": "e⁻ + CrCl2 → CrCl⁺ + Cl⁻ + e⁻", "eV": {"ωB97M-V": 8.42, "PBE0-D3(BJ)": 8.56, "r²SCAN-D4": 8.72, "B2GP-PLYP-D3(BJ)": 8.49, "CCSD(T)": 8.6}, "agreement": "They agree on its sign, and span 0.30 eV (4% of ωB97M-V's).", "of_which_eV": {"zero-point": -0.03, "spin–orbit": -0.03}}]}], "notes": ["In ωB97M-V the lowest dissociative ionisation here is e⁻ + CrCl2 → CrCl⁺ + Cl + 2 e⁻, at 12.01 eV. It's the lowest in the other methods too.", "In ωB97M-V the lowest dissociative attachment here is e⁻ + CrCl2 → CrCl + Cl⁻, at 0.22 eV. It's the lowest in the other methods too."]}, "structures": [{"species": "CrCl2", "spin": "quintet", "⟨S²⟩_in_ωB97M-V": 6.02, "in_ωB97X-D3(BJ)": {"parts": [{"part": "Cr", "count": 1, "Hirshfeld_charge_e": 0.59, "Hirshfeld_spin": 3.89}, {"part": "Cl", "count": 2, "distances_Å": {"Cr–Cl": 2.177}, "Hirshfeld_charge_e": -0.29, "Hirshfeld_spin": 0.06}], "angles_degrees": {"Cl–Cr–Cl": [144]}, "zero_point_energy_eV": 0.057, "harmonic_wavenumbers_cm⁻¹": "59 365 488", "atoms_Å": "Cr 0.000 0.000 0.000; Cl -2.049 -0.137 0.723; Cl 1.407 -0.816 -1.447"}}, {"species": "CrCl2⁺", "spin": "quartet", "⟨S²⟩_in_ωB97M-V": 3.86, "spins_relaxed": ["doublet", "quartet", "sextet"], "starts_relaxed": {"by the learned potential": 40, "by DFT": 15}, "in_ωB97X-D3(BJ)": {"parts": [{"part": "Cr", "count": 1, "Hirshfeld_charge_e": 0.93, "Hirshfeld_spin": 3.13}, {"part": "Cl", "count": 2, "distances_Å": {"Cr–Cl": 2.051}, "Hirshfeld_charge_e": 0.04, "Hirshfeld_spin": -0.07}], "angles_degrees": {"Cl–Cr–Cl": [123]}, "zero_point_energy_eV": 0.071, "harmonic_wavenumbers_cm⁻¹": "94 464 581", "atoms_Å": "Cr 0.000 0.000 0.000; Cl -1.974 -0.361 0.423; Cl 1.033 -1.002 -1.462"}}, {"species": "CrCl2⁻", "spin": "sextet", "⟨S²⟩_in_ωB97M-V": 8.76, "spins_relaxed": ["doublet", "quartet", "sextet"], "starts_relaxed": {"by the learned potential": 40, "by DFT": 10}, "in_ωB97X-D3(BJ)": {"parts": [{"part": "Cr", "count": 1, "Hirshfeld_charge_e": 0.04, "Hirshfeld_spin": 4.79}, {"part": "Cl", "count": 2, "distances_Å": {"Cr–Cl": 2.325}, "Hirshfeld_charge_e": -0.52, "Hirshfeld_spin": 0.1}], "angles_degrees": {"Cl–Cr–Cl": [180]}, "zero_point_energy_eV": 0.048, "harmonic_wavenumbers_cm⁻¹": "76 80 257 367", "atoms_Å": "Cr 0.000 0.000 0.000; Cl -1.942 0.388 1.218; Cl 1.948 -0.377 -1.212"}}], "notes_on_the_results": {"doubts": ["The quintet of CrCl⁻ lies too close to its septet to be sure of its spin.", "In the reference determinant of CCSD(T), CrCl2⁺ at the neutral's structure is a mixture of spins (⟨S²⟩ is 4.07, against 3.75 for a pure quartet), which makes CCSD(T) and B2GP-PLYP-D3(BJ) less sure.", "In r²SCAN-D4, CrCl2⁺ at the neutral's structure slid away from the electronic state that it started in.", "In r²SCAN-D4, CrCl2 at the anion's structure slid away from the electronic state that it started in."]}, "run_times": ["ωB97X-D3(BJ) relaxations of a neutral species, with its vibrations, and its single points in four functionals and with spin–orbit coupling, and its ions at that structure, its Hartree–Fock orbitals and its dipole in small fields, in PySCF, 3 runs (1 to 3 atoms): 20 to 329 s each on 4 vCPUs (AMD EPYC).", "CCSD(T) in a quadruple-zeta basis, in PySCF, 9 runs (2 to 3 atoms): 36 to 358 s each on 8 vCPUs (AMD EPYC).", "search over the ions' shapes, conformers and spins, with the learned potential OrbMol-v2 (3 atoms): 27 s on 4 vCPUs (AMD EPYC).", "ωB97X-D3(BJ) relaxations of a cation, with its vibrations, and its single points in four functionals and with spin–orbit coupling, in PySCF, 3 runs (1 to 3 atoms): 14 to 363 s each on 4 vCPUs (AMD EPYC).", "ωB97X-D3(BJ) relaxations of an anion, with its vibrations, and its single points in four functionals and with spin–orbit coupling, in PySCF, 3 runs (1 to 3 atoms): 13 to 223 s each on 4 vCPUs (AMD EPYC).", "CCSD(T) in a quadruple-zeta basis, in PySCF, 3 runs (1 atoms): 6 to 10 s each on 4 vCPUs (AMD EPYC)."]}